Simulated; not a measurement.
{"formula": "Ba2TaN3", "space_group": "Cmcm", "property": "relaxed structure and formation energy", "method": {"name": "r²SCAN", "program": "dft", "known_error": "On compounds other than oxides and halides in our tests, it missed measured formation enthalpies by 0.06 eV per atom and volumes by 1.6% on average. Its competing phases and elements may have used any of our builds. Put on one zero, their energies agreed within 0.13 meV per atom in nine of ten, but about one magnetic run in fifty ended in another state."}, "notes": ["A learned potential took the relaxation's first steps, and DFT finished it. No distortion of lower symmetry was looked for, except any that an order of spins or orbitals brings, so the crystal may be unstable against one.", "The values with spin–orbit coupling rest on a further run, with no atom moved. All the others leave it out.", "The hull is built from a list of measured and predicted phases of these elements, in the same method. Most of those were relaxed by a learned potential and then loosely by DFT, which in a few left the potential's cell as it was.", "In our tests the cohesive energies of 22 transition metals missed by 0.4 eV per atom on average, and a compound carries its elements' errors in proportion.", "A label such as N1 counts that element's sites, in the structure's order.", "The formation energy is relative to bcc Ba, bcc Ta and N₂ molecules.", "One of its competing phases is an azide, and r²SCAN makes azides too stable beside N₂. In our tests without dispersion, 11 metal azides all came out below their measured formation enthalpies (Gray and Waddington, 1956, Proc. R. Soc. Lond. A 235, 106), by 0.5 to 1.1 eV for each N₃ group. So an azide can seem stable though the real one would release energy by giving off N₂.", "The gap in r²SCAN is typically 20 to 30% too narrow, by our tests."], "caution": "Some of these results are doubtful; see the notes after them.", "structure": {"cell": {"a": 12.112, "b": 6.783, "c": 6.166}, "sites": [["Ba", "8g", 0.154, 0.2842, 0.25], ["Ta", "4c", 0, 0.8219, 0.25], ["N", "4a", 0, 0, 0], ["N", "8g", 0.1348, 0.672, 0.25]], "relaxed_in": "r²SCAN", "before_relaxation": {"source": "a guess, made by putting other elements into another crystal's structure, and relaxing or resizing it with learned potentials", "space_group": "Cmcm", "cell": {"a": 12.072, "b": 6.786, "c": 6.165}, "sites": [["Ba", "8g", 0.1547, 0.2869, 0.25], ["Ta", "4c", 0, 0.8227, 0.25], ["N", "4a", 0, 0, 0], ["N", "8g", 0.1355, 0.6728, 0.25]]}}, "values": {"formation_energy_eV_per_atom": -1.285, "energy_above_hull_meV_per_atom": 35, "cohesive_energy_eV_per_atom": 5.68, "band_gap_eV": 1.73, "gap_is_direct": false, "least_direct_gap_eV": 1.75, "density_g_per_cm3": 6.52, "volume_Å3_per_atom": 21.11, "magnetic_order": "none", "formation_energy_with_spin_orbit_eV_per_atom": -1.284, "band_gap_with_spin_orbit_eV": 1.73, "least_direct_gap_with_spin_orbit_eV": 1.75, "dimensions_of_bonding": 3, "is_polar": false, "nearest_neighbours_Å": {"Ta–N": 1.92, "Ba–N": 2.64}, "neighbours": {"Ba": "6 N (2 at 2.64 to 2.67 and 4 at 3.09 to 3.11 Å, the nearest two 112° apart)", "Ta": "4 N (2 at 1.92 and 2 at 1.96 Å) [TaN₄ tetrahedron, angles 104 to 116°]", "N1": "2 Ta at 1.96 Å (180° apart) and 4 Ba at 3.09 Å", "N2": "1 Ta at 1.92 Å and 4 Ba (1 at 2.64, 1 at 2.67 and 2 at 3.11 Å)"}, "shortest_distances_of_other_pairs_Å": {"Ba–Ta": 3.65, "Ba–Ba": 3.73, "Ta–Ta": 3.92}, "lowest_mixture_of_other_formulas": [{"formula": "Ba3TaN3", "space_group": "P6_3/m", "share_of_atoms": 0.389, "formation_energy_eV_per_atom": -0.968, "structure_is_from": "the Materials Project"}, {"formula": "Ba9Ta2(N3)N9", "space_group": "P-1", "share_of_atoms": 0.319, "formation_energy_eV_per_atom": -0.959, "structure_is_from": "the Materials Project"}, {"formula": "BaTa2N4", "space_group": "Pa-3", "share_of_atoms": 0.292, "formation_energy_eV_per_atom": -1.309, "structure_is_from": "the Materials Project"}], "energy_above_that_mixture_meV_per_atom": -221}, "notes_on_the_results": {"notes": ["Through its 6 N, Ba shares edges with 5 Ba and 3 Ta, and corners with 8 Ba (Ba–N–Ba 102 to 180°) and 2 Ta. Through its 4 N, Ta shares edges with 6 Ba, and corners with 4 Ba and 2 Ta (Ta–N–Ta 180°).", "The crystal lies 35 meV per atom above another structure of this formula, one from the Materials Project in space group C2/c. That structure has a formation energy of −1.321 eV per atom and 20.3 Å³ per atom, and is listed with 24 atoms in its primitive cell. On its own mesh of k-points, that structure's gap is 2.4 eV in r²SCAN. The Materials Project or the COD lists a sample in that space group.", "The relaxed crystal is itself among the listed phases, one built by analogy with a form of Mg₂TaN₃.", "No moments survive from a start with parallel spins.", "The band gap is indirect, from a point near k = (0, 0.22, 0.08) to Γ. At their nearest, the two edges' k-points lie 0.22 Å⁻¹ apart. The least direct gap lies at Γ. Here k is in the reciprocal axes of the conventional cell."]}, "run_times": {"relaxation_and_ground_state": ["The learned potential PET-MAD, first guess at the structure, which DFT may not use (12 atoms): 12 s on 4 vCPUs (Intel Xeon).", "r²SCAN single point, 3 runs (12 atoms): from 7 s (36 k-points) to 10 s (144 k-points) on 4 vCPUs (AMD EPYC), summing to 25 s.", "r²SCAN relaxation (12 atoms, 36 k-points, 6 steps): 11 s on 4 vCPUs (AMD EPYC).", "r²SCAN single point with band energies, 2 runs (12 atoms, 36 k-points): 8 s (bands at 15 k-points) and 10 s (bands at 57 k-points) on 4 vCPUs (AMD EPYC).", "r²SCAN+SOC single point with band energies (12 atoms, 36 k-points, bands at 11 k-points): 9 s on 16 vCPUs (AMD EPYC).", "Together these used 6.8 vCPU-minutes."]}}